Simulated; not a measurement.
{"material": "amorphous Sn₄₉Zn₂₆In₂₅ oxide", "nominal_atomic_percent": {"In": 9.56, "O": 61.76, "Sn": 18.74, "Zn": 9.94}, "how_its_cells_were_made": "The learned potential PET-MAD-S 1.6 cooled 6 melts of about 101 atoms (starting temperature 3400 to 3900 K) at 75 to 230 K/ps, with its pressure corrected to DFT's, to 45% of their starting temperature, and then to 300 K in a few ps. VASP, in r²SCAN+rVV10 without spin, then relaxed each glass's atoms and volume at 0 K. Springs kept the hot anions from pairing. So fast a quench leaves more disorder than a real glass has, and the composition may really crystallise or unmix.", "cell": "Number 2 of 6. One cell's values scatter about the glass's.", "atoms_in_the_cell": {"In": 10, "O": 63, "Sn": 19, "Zn": 10}, "structure": {"method": "A learned potential's quench, last relaxed in r²SCAN+rVV10 by our DFT code.", "cubic_cell_side_angstrom": 10.917, "positions_angstrom": {"In": [[8.61, 2.08, 5.15], [4.76, 6.69, 3.92], [8.29, 10.64, 7.11], [5.49, 1.76, 0.45], [10.45, 6.84, 0.56], [1.68, 2.89, 0.79], [5.9, 10.76, 4.07], [3.08, 0.66, 6.3], [0.44, 1.9, 3.61], [4.79, 8.56, 6.39]], "O": [[2.22, 7.95, 3.23], [3.94, 8.11, 10.54], [1.37, 10.83, 7.44], [7.56, 0.95, 0.24], [10.37, 3.32, 4.89], [5.18, 3.03, 2.15], [4.11, 2.52, 6.65], [10.72, 2.68, 1.73], [7.76, 3.51, 1.72], [2.16, 3.02, 2.8], [6.37, 7.06, 5.44], [8.5, 6.13, 0.84], [3.67, 3.19, 10.87], [10.31, 6.01, 9.58], [4.95, 7.91, 1.96], [1.59, 7.16, 10.88], [1.96, 4.86, 5.19], [0.97, 9.66, 9.95], [9.44, 0.49, 9.14], [9.71, 10.75, 0.94], [9.88, 9.24, 7.37], [6.4, 3.06, 9.98], [5.45, 4.88, 7.48], [9.36, 8.37, 9.96], [3.51, 9.18, 7.98], [7.34, 9.79, 5.39], [6.43, 5.83, 2.99], [4.72, 4.26, 4.4], [2.1, 9.92, 5.29], [5.05, 10.84, 6.64], [7.78, 4.07, 5.01], [6.86, 8.86, 0.28], [9.9, 9.19, 4.31], [1.23, 4.2, 10.22], [10.48, 4.8, 7.13], [3.45, 5.69, 2.27], [9.12, 3.25, 10.22], [1.13, 0.04, 2.85], [9.32, 6.54, 4.11], [3.76, 6.66, 5.85], [3.86, 0.69, 4.12], [1.67, 1.93, 5.38], [2.88, 9.68, 1.41], [1.24, 1.06, 10.81], [4.68, 0.13, 10.26], [0.41, 2.49, 8.15], [0.51, 5.97, 2.35], [9.06, 1.12, 3.21], [4.59, 9.0, 4.31], [2.43, 4.46, 7.61], [0.55, 7.72, 5.52], [5.5, 0.06, 1.99], [7.88, 5.43, 8.85], [8.64, 6.93, 6.75], [10.78, 8.56, 1.78], [7.11, 10.53, 8.82], [9.91, 0.55, 5.92], [7.67, 1.8, 7.12], [6.04, 8.09, 7.99], [1.12, 7.4, 8.01], [6.53, 1.82, 4.48], [7.67, 8.55, 2.88], [5.92, 5.74, 0.29]], "Sn": [[6.9, 7.16, 1.5], [0.13, 7.53, 3.58], [8.09, 7.97, 4.82], [3.97, 4.53, 6.25], [2.88, 9.93, 3.49], [8.34, 10.05, 10.36], [0.22, 9.82, 5.92], [4.97, 9.58, 0.67], [9.96, 7.44, 8.24], [6.76, 6.33, 7.49], [0.47, 0.6, 8.99], [10.52, 4.14, 9.08], [6.59, 3.83, 3.44], [0.81, 10.24, 0.98], [7.51, 4.62, 10.65], [2.33, 8.32, 9.29], [0.92, 3.49, 6.35], [2.96, 7.42, 1.37], [8.96, 1.94, 1.31]], "Zn": [[1.86, 6.64, 6.33], [3.86, 2.54, 3.57], [5.87, 1.87, 6.51], [4.56, 4.6, 1.06], [5.21, 10.16, 8.58], [9.06, 10.06, 2.77], [1.84, 4.9, 3.24], [7.75, 1.92, 9.12], [9.36, 5.11, 5.41], [2.98, 3.9, 9.28]]}}, "density": {"method": "The volume that VASP's r²SCAN+rVV10 gave after the learned potential's quench.", "known_error": "It was 4% from the measured density (root mean square) in 45 oxide glasses and dense films.", "g_per_cm3": 6.46}, "thermal_conductivity": {"method": "Calculated by the harmonic theory of Allen and Feldman, in r²SCAN+rVV10 without spin, by our plane-wave PAW DFT code. That relaxed the cell's atoms again at its volume, to 0.003 eV/Å, and found its force constants by perturbation theory, at 500 eV and Γ. They were interpolated to 4×4×4 wavevectors, with the long-ranged forces of the Born charges. A mode's diffusivity sums its couplings to the others by the heat flux, and we gave that sum's delta function a Gaussian's standard deviation of 1 meV, which is four spacings of the lower half of the modes. The modes have Bose–Einstein statistics, and the structure is frozen at every temperature. Anharmonicity, the long free paths of sound waves, any electrons' heat and a film's interfaces are left out.", "known_error": "It usually reads low, and it failed its check on films. For about 55 bulk oxide glasses at room temperature, it gave a median 0.8 of the measured value, and 0.65 to 1.1 for eight in ten. About a quarter of those were measured as diffusivities, which we multiplied by our own heat capacities. For 19 oxide and nitride films the median was 0.8 too, but that range was 0.5 to 1.6, and it predicted the changes between one laboratory's films no better than assuming none. In–Zn and In–Ga–Zn oxides read 0.45 to 0.75, and no oxide of Hf or Zr could be checked. Other temperatures are nearly unchecked, and the cold values can be much lower still, as Si₃N₄'s was at 100 K.", "at_300_k_w_per_m_k": 0.792, "along_x_y_and_z_at_300_k_w_per_m_k": [0.764, 0.758, 0.855], "by_temperature_w_per_m_k": {"100 K": 0.445, "150 K": 0.585, "200 K": 0.681, "250 K": 0.747, "300 K": 0.792, "400 K": 0.847, "500 K": 0.877, "600 K": 0.895}}, "dielectric_response": {"method": "Perturbation theory in r²SCAN+rVV10 by our DFT code, on a shifted 2×2×2 mesh, with the ions' part from the harmonic modes at Γ. One soft mode can dominate that part in a cell.", "known_error": "These weren't themselves checked against measurements. In 356 oxide cells both constants were a median 2% above those of a method in VASP, whose static constant erred by about 25% against measured oxides. That one was 1.6 to 1.8 times too high for five of nine films with much La or Zr, and only 0.4 to 0.6 of the four highest measured constants, those of Nb₂O₅, SrTa₂O₆, LaLuO₃ and a bismuth borate.", "electronic_dielectric_constant": 4.31, "static_dielectric_constant": 14.3, "mean_born_charges_e": {"In": 3.33, "O": -2.09, "Sn": 4.01, "Zn": 2.19}}, "notes_on_the_results": {"remarks": ["1 of the 6 melts showed Bragg peaks at first, and ended amorphous only when cooled again, faster."]}, "run_times": ["r²SCAN+rVV10 relaxation, perturbation theory with a field and Allen–Feldman sums in our DFT code (102 atoms): 662 s on 16 vCPUs (AMD EPYC)."]}